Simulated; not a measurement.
{"formula": "Cu2SiSeS2", "space_group": "Imm2", "property": "electronic permittivity and Born charges", "method": {"name": "HSE06 perturbation theory, with the ions held, on the structure from r²SCAN", "program": "dft", "known_error": "In our tests of HSE06 on 19 crystals without moments, the electronic permittivity was typically 2% from the measured one, and at worst 35% too low."}, "notes": ["The structure's stability wasn't tested in HSE06.", "The remaining notes are on the crystal's structure and ground state.", "r²SCAN puts Cu's and Ag's filled d levels too high, so such a compound's gap is typically 0.6 to 1.1 eV too narrow, and can close."], "caution": "Some of these results are doubtful; see the notes after them.", "values": {"electronic_permittivity": null, "refractive_index": null, "principal_refractive_indices": null, "birefringence": null, "reflectance_below_the_gap": null, "electronic_polarisability_Å3_per_formula_unit": null, "electronic_permittivity_tensor": null, "born_charges_e": null}, "structure": {"cell": {"a": 3.745, "b": 11.058, "c": 5.369}, "sites": [["Cu", "4d", 0, 0.3253, 0], ["Si", "2a", 0, 0, 0.0604], ["Se", "2b", 0, 0.5, 0.2856], ["S", "4d", 0, 0.1631, 0.2633]], "relaxed_in": "r²SCAN", "starting_structure": "a calculated one, made by putting other elements into a structure from the Materials Project or the Crystallography Open Database and relaxing it with the learned potential PET-OMat"}, "ground_state": {"method": "r²SCAN", "program": "dft", "energy_above_hull_meV_per_atom": 4, "magnetic_order": "none"}, "notes_on_the_results": {"notes": ["The numbers that follow are only as calculated, and are too unsure to count as results. The response to a field didn't converge with the k-points of our usual mesh, and no finer one was run.", "Electronic permittivity ε∞, with the ions held: 6.90 along a, 6.73 along b and 6.88 along c, with a mean of 6.84. Well below the gap and above the vibrations, the mean gives a refractive index of 2.615, and the birefringence is 0.032.", "Born charges in e, as means over directions: Cu +0.77, Si +2.90 (principal values +2.28, +3.06 and +3.37), Se −1.42 (principal values −2.55, −0.99 and −0.73), S −1.50 (principal values −2.19, −1.21 and −1.12).", "Where the gap without exact exchange is narrow or closed, as it is here, HSE06's electronic permittivity can be far off."]}, "run_times": {"this_property": ["HSE06 single point (6 atoms, 64 k-points): 30 s on 16 vCPUs (AMD EPYC).", "HSE06 DFPT permittivity and Born charges with their ground state (6 atoms, 64 k-points): 5.0 min on 16 vCPUs (AMD EPYC).", "Together these used 88 vCPU-minutes."]}}